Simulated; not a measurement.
{"formula": "ZnFe2F6", "space_group": "P4_2/mnm", "property": "relaxed structure and formation energy", "method": {"name": "r²SCAN+U (U = 2.5 eV on Fe)", "program": "dft", "known_error": "On oxides and halides with a U in our tests, it missed measured formation enthalpies by 0.03 eV per atom and volumes by 1% on average. Its competing phases and elements may have used any of our builds. Put on one zero, their energies agreed within 0.13 meV per atom in nine of ten, but about one magnetic run in fifty ended in another state."}, "notes": ["A learned potential took the relaxation's first steps, and DFT finished it. No distortion of lower symmetry was looked for, except any that an order of spins or orbitals brings, so the crystal may be unstable against one.", "The hull is built from a list of measured and predicted phases of these elements, in the same method. Most of those were relaxed by a learned potential and then loosely by DFT, which in a few left the potential's cell as it was.", "The energies of the metals with a U, and of O₂, F₂ and Cl₂, each have a shift that is fitted to measured formation enthalpies.", "In our tests on fluorides of Cr and Co, the method favoured the metal's higher valence by about 0.2 eV per metal atom, which bears on the energy above the hull.", "A label such as F1 counts that element's sites, in the structure's order.", "The formation energy is relative to hcp Zn, Fe's fitted energy and F₂'s fitted energy.", "Our list of phases has no other structure of this formula, so none was compared.", "In our tests on five chlorides and bromides, the gap in r²SCAN with a U was up to 1.5 eV too narrow. We have tested no fluoride, whose gap may be several eV too narrow.", "r²SCAN+U can choose the wrong magnetic order, or give one to a crystal that really has none."], "caution": "Some of these results are doubtful; see the notes after them.", "values": {"formation_energy_eV_per_atom": -2.556, "energy_above_hull_meV_per_atom": 4, "band_gap_eV": 2.52, "gap_is_direct": true, "least_direct_gap_eV": 2.52, "density_g_per_cm3": 4.48, "volume_Å3_per_atom": 11.99, "magnetic_order": "antiferromagnetic", "kind_of_order_is_decided_in_this_method": true, "net_moment_μB_per_formula_unit": 0.0, "dimensions_of_bonding": 3, "is_polar": false, "nearest_neighbours_Å": {"Zn–F": 1.99, "Fe–F": 2.01}, "neighbours": {"Zn": "6 F (2 at 1.99 and 4 at 2.06 Å) [ZnF₆ octahedron, angles 79 to 101°]", "Fe": "6 F (2 at 2.01, 2 at 2.11 and 2 at 2.13 Å) [FeF₆ octahedron, angles 76 to 102°]", "F1": "1 Zn at 1.99 Å and 2 Fe at 2.11 Å", "F2": "2 Fe at 2.01 and 2.13 Å and 1 Zn at 2.06 Å"}, "shortest_distances_of_other_pairs_Å": {"Fe–Fe": 3.25, "Zn–Fe": 3.26}, "lowest_mixture_of_other_formulas": [{"formula": "FeF2", "space_group": "P4_2/mnm", "share_of_atoms": 0.667, "formation_energy_eV_per_atom": -2.537, "structure_is_from": "the Materials Project"}, {"formula": "ZnF2", "space_group": "P4_2/mnm", "share_of_atoms": 0.333, "formation_energy_eV_per_atom": -2.605, "structure_is_from": "the Materials Project"}], "energy_above_that_mixture_meV_per_atom": 4}, "structure": {"cell": {"a": 4.701, "c": 9.768}, "sites": [["Zn", "2a", 0, 0, 0], ["Fe", "4e", 0, 0, 0.3336], ["F", "4f", 0.2987, 0.2987, 0], ["F", "8j", 0.3022, 0.3022, 0.3373]], "relaxed_in": "r²SCAN+U (U = 2.5 eV on Fe)", "before_relaxation": {"source": "a calculated one from the Alexandria database", "space_group": "P4_2/mnm", "cell": {"a": 4.794, "c": 9.836}, "sites": [["Zn", "2a", 0, 0, 0], ["Fe", "4e", 0, 0, 0.3339], ["F", "4f", 0.2993, 0.2993, 0], ["F", "8j", 0.3022, 0.3022, 0.336]]}}, "notes_on_the_results": {"notes": ["Through its 6 F, Zn shares edges with 2 Fe, and corners with 8 Fe. Through its 6 F, Fe shares edges with 1 Zn and 1 Fe, and corners with 4 Zn and 4 Fe (Fe–F–Fe 127°).", "The relaxed crystal is itself among the listed phases, one from Alexandria.", "Occupations of the d shells' natural orbitals, out of 1 for each spin, with U = 2.5 eV on Fe: Fe, majority 1.00 × 4, 0.99 and minority 0.99, 0.09, 0.06, 0.03 × 2.", "The electrons with a U may settle in several states, and this is the lowest that a search found in this cell.", "The band gap is direct, at Γ."]}, "run_times": {"relaxation_and_ground_state": ["The learned potential PET-OMat, first guess at the structure, which DFT may not use (18 atoms): 12 s on 4 vCPUs (AMD EPYC).", "r²SCAN+U single point, 17 runs: from 10 s (18 atoms, 75 k-points, light settings) to 65 s (18 atoms, 192 k-points, spin-polarised) on 4 vCPUs (AMD EPYC), summing to 7.4 min.", "r²SCAN+U single point, 6 runs (36 atoms, 32 k-points, spin-polarised, light settings): 12 to 15 s each on 16 vCPUs (AMD EPYC), summing to 80 s.", "r²SCAN+U search for the lowest filling of the orbitals, 2 runs (18 atoms, 18 k-points, spin-polarised, light settings): 18 s to 3.0 min each on 4 vCPUs (AMD EPYC).", "r²SCAN+U relaxation (18 atoms, 75 k-points, spin-polarised, 6 steps): 9 s on 16 vCPUs (AMD EPYC).", "r²SCAN+U single point with band energies, 2 runs (18 atoms, 192 k-points, spin-polarised): 14 s (bands at 3 k-points) and 26 s (bands at 58 k-points) on 16 vCPUs (AMD EPYC).", "Together these used 78 vCPU-minutes."]}}